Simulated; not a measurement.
{"formula": "C8N2F4", "space_group": "P2_12_12_1", "property": "Bader charges", "method": {"name": "r²SCAN+rVV10, with Bader's analysis of the density", "program": "our DFT code", "known_error": "In our tests on over 100 crystals, our DFT code's and VASP's mean charges of an element differed by 0.01 e in the median, and by about 0.3 e at most, in perchlorates, where our DFT code's match a calculation with all the electrons."}, "notes": ["Sites are numbered by element in the order of the structure's list, and are given only where an element's atoms differ by 0.05 e or more.", "A Bader charge is not an oxidation state: in a salt it's usually smaller, and in an alloy it also counts how the atoms share the space.", "Our own script averages the atoms' charges, and gives any maximum of the density on a bond between two like atoms of a non-metal or metalloid to those atoms.", "The remaining notes are on the crystal's structure and ground state.", "In a crystal of molecules, the gap in r²SCAN+rVV10 was typically 35 to 45% narrower than by G₀W₀ in our tests."], "values": {"mean_charges_e": {"C": 0.64, "N": -1.22, "F": -0.66}, "charges_of_unlike_sites_e": {"C1": 0.18, "C2": 0.19, "C3": 0.69, "C4": 0.69, "C5": 0.98, "C6": 0.7, "C7": 0.68, "C8": 0.97}, "mean_basin_volumes_Å3": {"C": 8.6, "N": 22.2, "F": 15.2}}, "structure": {"cell": {"a": 5.485, "b": 10.417, "c": 12.279}, "sites": [["C", "4a", 0.0894, 0.1189, 0.1252], ["C", "4a", 0.0896, 0.0089, 0.0573], ["C", "4a", 0.0945, 0.4187, 0.4309], ["C", "4a", 0.0931, 0.6341, 0.2978], ["C", "4a", 0.2247, 0.0076, 0.4785], ["C", "4a", 0.225, 0.4577, 0.7861], ["C", "4a", 0.2242, 0.565, 0.8527], ["C", "4a", 0.2253, 0.7877, 0.6147], ["N", "4a", 0.0665, 0.0191, 0.4172], ["N", "4a", 0.067, 0.7151, 0.6063], ["F", "4a", 0.0523, 0.4418, 0.7127], ["F", "4a", 0.0502, 0.6518, 0.8429], ["F", "4a", 0.1009, 0.3155, 0.4931], ["F", "4a", 0.0965, 0.7362, 0.234]], "relaxed_in": "r²SCAN+rVV10", "starting_structure": "a measured one from the Crystallography Open Database"}, "ground_state": {"method": "r²SCAN+rVV10", "program": "our DFT code", "energy_above_hull_meV_per_atom": 406, "magnetic_order": "none"}, "notes_on_the_results": {"notes": ["The remaining notes are on the crystal's structure and ground state.", "Its volume ends 6% smaller than in the measured structure from which it began. The calculation leaves out thermal and zero-point expansion."]}, "run_times": {"this_property": ["Our DFT code, r²SCAN+rVV10 single point with Bader charges (56 atoms, 60 k-points): 25 s on 16 vCPUs (AMD EPYC)."]}}